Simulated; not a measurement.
{"step": "cyclo[C(CHCH)CCHCHCH]* → cyclo[C(CCH)CCHCHCH]* + H*", "face": "Rh(211)", "about": "Part of a network of reactions for the thermal atomic layer deposition of Rh on itself. The slab was cut from the crystal at rev-vdW-DF2's lattice (a = 3.811 Å), and is 8.4 Å thick, with its lowest 50% of atoms held. It has (111) terraces three atoms wide, between (100) steps. In rev-vdW-DF2's tests of this slab with Cl, CO and an adatom, a finer k-mesh than the energies' moved an energy of adsorption by up to 0.02 eV (1.3%), a wider cell (where the site was the same) by 0.006 eV (0.4%), and more held layers by 0.03 eV (1.7%), where the percentages are of those energies' mean size. The clean slab has no moment in rev-vdW-DF2, but r²SCAN+rVV10 has a magnetic state that is 2 meV an atom lower, which isn't used.", "method": "Plane-wave PAW DFT in our DFT code. rev-vdW-DF2 made the structures and vibrations, from starts that learned potentials proposed, and r²SCAN+rVV10, optB88-vdW and RPBE are single points on those structures. optB88-vdW is close kin to rev-vdW-DF2, so their agreement shows little, and RPBE has no dispersion, so it binds large fragments too weakly. A star marks what is adsorbed. Each fragment is alone in its cell on a clean face, where a film that grows is crowded and rough. Energies are electronic, with no zero-point energy unless they say so. The slab is Rh72, with its lowest 36 atoms held, in a cell of 1.07 nm² by 25 Å, with a dipole correction. Its k-mesh is 2×2 shifted for structures and 3×3 for energies, which are extrapolated from a Gaussian smearing of 0.2 eV. Each energy had a search for lower electronic states. rev-vdW-DF2's also tested for a magnet, and the other methods have spin only where it found one. Wavenumbers are with the slab held still, so by the reduced mass the stretch of a bond to one of its atoms is too low, by up to about half where that atom is much the lighter. Reactants and products are each at their lowest found, and apart, from runs that aren't among those timed here. Atoms count as bonded within 1.22 times the sum of their covalent radii plus 0.1 Å, and hollows of different stacking aren't told apart.", "search": "The learned potential PET-MAD began 18 scans and 40 guesses with the bonds half made, and refined the lowest, which it also tried at 24 other places. Another learned potential climbed from 32 copies of the lowest tops. DFT tried 1 of the lowest paths, and a lower one may exist. Moves between sites and conformers are taken to be faster than the step. One calculator jumped between all these structures, which is the likely cause of any warning on its trajectory's energy.", "known_errors": ["Against 15 barriers of small molecules on Ru, Rh, Ir and NiAl, derived from measurements (three are those of functionals that match molecular beams, one of them RPBE), the mean absolute error was 0.41 eV (46% of the mean size) in rev-vdW-DF2, 0.50 (55%) in r²SCAN+rVV10, 0.35 (39%) in optB88-vdW and 0.16 (18%) in RPBE. On average rev-vdW-DF2 put the 7 from the gas 0.56 eV (77%) too low, the 5 splittings on the surface 0.29 eV (31%) too low and the 3 recombinations 0.28 eV (22%) too high. In rev-vdW-DF2, 29 differences between them of over 0.2 eV (0.87 on average) were 58% off, and 86% had the right sign. So rev-vdW-DF2 missed our pass mark (0.2 eV and 25%, with differences under 50% off and 85% right in sign). RPBE met it. Trends between faces are barely tested. No measured case had a halogen, a precursor or a large ligand, or was on Mo or a silicide.", "A random 162 steps were searched again on PET-MAD alone, about three times as hard and from another seed. In rev-vdW-DF2 its top was over 0.1 eV lower (about 14% of a typical barrier) in 24, and that much higher in 11. Only 10 of the lower ones were converged saddles that lead to the products, and those were at most 0.5 eV lower.", "As a test of the program alone, VASP made r²SCAN+rVV10 single points on the same structures for 1099 steps of smaller fragments without spin. Its barriers differed from our DFT code's by a mean 0.004 eV (0.6% of their mean size), and by at most 0.03."], "outcome": "The top is a saddle that was converged on DFT's forces, with a negative curvature along its mode. DFT relaxations from its two sides gave the structures before and after it. Those could stop at 0.05 eV/Å, so either may be a shelf and no true minimum.", "top_above_the_reactants_eV": {"rev-vdW-DF2": 0.47, "r²SCAN+rVV10": 0.43, "optB88-vdW": 0.56, "RPBE": 0.53, "range": "0.13 eV, 26% of their mean size (0.13 eV without RPBE)"}, "reaction_energy_eV": {"rev-vdW-DF2": -0.21, "r²SCAN+rVV10": -0.31, "optB88-vdW": -0.14, "RPBE": -0.16, "range": "0.17 eV, 83% of their mean size (0.17 eV without RPBE)", "signs": "agree"}, "rates": {"about": "By transition-state theory, at kT/h over the highest in free energy of the top and the two sides, with no tunnelling, diffusion or count of equivalent paths. Where two fragments meet, a constant is per site, and is to be multiplied by both coverages. The adsorbate's atoms vibrate harmonically on a rigid slab, with imaginary modes and those under 50 cm⁻¹ raised to that, which understates the entropy of what is loosely bound.", "°C": [200, 300, 400], "forward": {"rev-vdW-DF2_zero_point_change_to_the_top_eV": -0.14, "rev-vdW-DF2_prefactor_over_the_top_at_300_°C_per_s": "9.3e+12", "log10_rate_constant_per_s": {"rev-vdW-DF2": [9.3, 10.0, 10.5], "r²SCAN+rVV10": [9.8, 10.4, 10.8], "optB88-vdW": [8.4, 9.2, 9.9], "RPBE": [8.7, 9.5, 10.1], "range": [1.4, 1.2, 0.9], "range_without_RPBE": [1.4, 1.2, 0.9]}}, "backward": {"rev-vdW-DF2_zero_point_change_to_the_top_eV": -0.01, "rev-vdW-DF2_prefactor_over_the_top_at_300_°C_per_s": "7.0e+12", "log10_rate_constant_per_s": {"rev-vdW-DF2": [5.7, 7.0, 7.9], "r²SCAN+rVV10": [5.0, 6.4, 7.4], "optB88-vdW": [5.5, 6.8, 7.7], "RPBE": [5.6, 6.9, 7.8], "range": [0.7, 0.6, 0.5], "range_without_RPBE": [0.7, 0.6, 0.5]}}}, "in_rev-vdW-DF2": {"apart": {"cyclo[C(CHCH)CCHCHCH]*": "C to 2 Rh (×2); C to 1 Rh (×4); C to 3 Rh", "cyclo[C(CCH)CCHCHCH]*": "C to 2 Rh (×3); C to 1 Rh (×3); C to 3 Rh", "H*": "H to 2 Rh"}, "along_the_path": {"before": {"eV_against_the_top_on_the_structures_mesh": -0.47, "parting_C3–H4_Å": 1.11, "bonded": "C to 2 Rh (×2); C to 1 Rh (×4); C to 3 Rh"}, "top": {"eV_against_the_top_on_the_structures_mesh": 0.0, "parting_C3–H4_Å": 1.56, "bonded": "C to 2 Rh (×3); H to 1 Rh; C to 1 Rh (×3); C to 3 Rh"}, "after": {"eV_against_the_top_on_the_structures_mesh": -0.58, "parting_C3–H4_Å": 3.05, "bonded": "C to 2 Rh (×3); H to 3 Rh; C to 1 Rh (×3); C to 3 Rh"}}, "at_the_top": {"bonds_to_the_slab_Å": {"C1–Rh(s)": [2.06, 2.07], "C3–Rh(s)": [2.07, 2.27], "H4–Rh(s)": [1.63], "C5–Rh(s)": [2.28], "C6–Rh(s)": [1.98, 2.37, 2.5], "C7–Rh(s)": [2.46, 2.48], "C9–Rh(s)": [2.17], "C11–Rh(s)": [2.1]}, "own_bonds_Å": {"C1–C3": 1.45, "C3–C5": 1.44, "C5–C6": 1.47, "C6–C7": 1.45, "C7–C9": 1.45, "C5–C11": 1.47, "C9–C11": 1.47}, "bader_charge_e": -0.68, "bader_charges_e": {"C1": -0.22, "C3": -0.17, "C5": -0.07, "C6": -0.19, "C7": -0.11, "C9": -0.1, "C11": -0.1}, "work_function_eV": {"clean": 5.15, "with_it": 4.51}, "d_band_centre_of_the_bonded_atoms_when_clean_eV": -1.77, "largest_move_of_a_slab_atom_Å": 0.19, "wavenumbers_cm-1": "802i 128 181 246 295 333 359 375 427 484 513 566 600 609 686 723 738 771 779 839 890 950 1010 1038 1059 1092 1173 1211 1287 1292 1354 1801 2957 3041 3065 3091", "structure_Å": "C1 0.00 0.00 0.66; H2 0.82 -0.19 1.36; C3 -0.50 1.36 0.56; H4 0.53 2.41 1.07; C5 -1.82 1.80 0.92; C6 -2.36 3.13 0.56; C7 -3.68 3.21 1.15; H8 -4.21 4.14 1.35; C9 -3.98 1.96 1.83; H10 -4.68 1.89 2.66; C11 -2.83 1.07 1.69; H12 -2.54 0.37 2.49; Rh(s) 0.46 -0.03 -1.36; Rh(s) -1.00 -1.68 0.03; Rh(s) -1.68 1.68 -1.36; Rh(s) 0.78 2.56 -0.53; Rh(s) -3.78 3.40 -1.32; Rh(s) -1.34 4.33 -0.64; Rh(s) -5.22 1.61 0.09; Rh(s) -3.23 -0.16 0.03"}}, "run_times": ["a search for a fragment's poses with the learned potential PET-MAD (84 atoms): 586 s on 16 vCPUs (AMD EPYC).", "a search for a step's saddles with the learned potential PET-MAD (84 atoms): 789 s on 16 vCPUs (AMD EPYC).", "rev-vdW-DF2 search for a saddle and its ends in our DFT code, with the learned potential PET-MAD choosing the steps (84 atoms): 396 s on 16 vCPUs (AMD EPYC).", "rev-vdW-DF2 relaxation of a slab in our DFT code (72 atoms): 34 s on 16 vCPUs (AMD EPYC).", "rev-vdW-DF2 single point on a slab in our DFT code, with a search for lower electronic states, 3 runs (72 to 84 atoms): 25 to 363 s each on 16 vCPUs (AMD EPYC).", "r²SCAN+rVV10 single point on a slab in our DFT code, with a search for lower electronic states, 2 runs (72 to 84 atoms): 122 to 173 s each on 16 vCPUs (AMD EPYC).", "optB88-vdW single point on a slab in our DFT code, with a search for lower electronic states, 2 runs (72 to 84 atoms): 38 to 118 s each on 16 vCPUs (AMD EPYC, Intel Xeon).", "RPBE single point on a slab in our DFT code, with a search for lower electronic states, 2 runs (72 to 84 atoms): 29 to 66 s each on 16 vCPUs (AMD EPYC).", "searches for saddles and their ends with a learned potential, and not DFT (84 atoms): 38 s on one shared H100.", "rev-vdW-DF2 force constants of an adsorbate by finite differences in our DFT code, 2 runs (84 atoms): 599 to 642 s each on 16 vCPUs (AMD EPYC)."]}